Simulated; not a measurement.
{"formula": "TaNbPt14", "space_group": "P4/mmm", "property": "orbital make-up of the electronic states", "method": {"name": "r²SCAN, with Löwdin's projections of the states", "program": "our DFT code", "known_error": "In our tests on 61 crystals, our DFT code and VASP agreed within 0.05 eV on a centre and 1 point on a share nine times in ten, but another choice of orbitals often changes a share by 10 to 60% of itself, and typically moves a centre by 0.1 eV, or by 0.3 for an early metal's d and 0.7 for a metal's p."}, "notes": ["Our DFT code projects the states on free atoms' orbitals, made orthogonal by Löwdin's method, and our own script averages over energy, so counts and shares are approximate.", "A shell's centre is the mean energy of the middle 80% of its filled states, over all its element's atoms, and its marks are the means around their 10% and 90% points. Its count includes its share of the bonds, so a formally empty shell has one too.", "Energies are from the Fermi level, and states are counted down to −12 eV, or −17 for Ta 5d and Nb 4d. A shell may have gaps between its marks, so its centre is a mean and needn't be a level. Weight in a distant band can pull a mark far out, and the centre too.", "Densities of states are of both spins, and are converged to about 5%, except beside narrow peaks and in dips. Those at the Fermi level are averaged over about 0.1 eV, so beside a steep edge they take in its tail.", "The rest of the states lies in shells that aren't named, such as most elements' outer s, or in no orbital, as between the atoms. Most metals' empty p shells aren't projected on, so their neighbours' counts and shares take in part of that weight.", "These states are calculated without spin–orbit coupling, which would split Pt 5d and Ta 5d."], "structure": {"cell": {"a": 5.581, "c": 7.949}, "sites": [["Ta", "1a", 0, 0, 0], ["Nb", "1c", 0.5, 0.5, 0], ["Pt", "1b", 0, 0, 0.5], ["Pt", "1d", 0.5, 0.5, 0.5], ["Pt", "2e", 0, 0.5, 0.5], ["Pt", "2f", 0, 0.5, 0], ["Pt", "8r", 0.2498, 0.2498, 0.242]], "relaxed_in": "r²SCAN", "starting_structure": "a calculated one from the Alexandria database"}, "values": {"filled_shells": {"Ta 5d": {"electrons_per_atom": 3.7, "centre_eV": -4.07, "lower_mark_eV": -6.8, "upper_mark_eV": -1.1}, "Nb 4d": {"electrons_per_atom": 4.0, "centre_eV": -3.92, "lower_mark_eV": -6.7, "upper_mark_eV": -1.0}, "Pt 5d": {"electrons_per_atom": 8.9, "centre_eV": -3.54, "lower_mark_eV": -6.2, "upper_mark_eV": -0.8}}, "states_at_the_fermi_level_per_eV_per_atom": 0.78, "mean_states_per_eV_per_atom_in_ranges_from_the_fermi_level": {"−1.5 to 0 eV": 1.04, "−0.3 to 0 eV": 1.01, "0 to 0.3 eV": 0.66, "0 to 1.5 eV": 0.56}, "shares_at_the_fermi_level_percent": {"Pt 5d": 87, "Nb 4d": 3, "Ta 5d": 2, "the rest": 7}, "states_at_the_fermi_level_per_eV_per_atom_of_its_element": {"Ta 5d": 0.3, "Nb 4d": 0.38, "Pt 5d": 0.78}}, "ground_state": {"method": "r²SCAN", "program": "our DFT code", "energy_above_hull_meV_per_atom": 40, "magnetic_order": "none"}, "notes_on_the_results": {"notes": ["Within 1.5 eV of the Fermi level the density of states, per eV and atom and averaged over about 0.1 eV, is highest (1.21) at −0.55 eV. Within 1.5 eV of the Fermi level it is lowest (0.27) at +0.50 eV."]}, "run_times": {"this_property": ["Our DFT code, r²SCAN single point with density of states (16 atoms, 245 k-points, 1,296-point k-mesh for the density of states): 60 s on 16 vCPUs (Intel Xeon)."]}}